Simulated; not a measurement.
{"formula": "K2Pb3Cl8", "space_group": "C2/m", "property": "relaxed structure and formation energy", "method": {"name": "r²SCAN+rVV10", "program": "dft"}, "notes": ["A learned potential took the relaxation's first steps, and DFT finished it. No distortion of lower symmetry was looked for, except any that an order of spins or orbitals brings, so the crystal may be unstable against one.", "The values with spin–orbit coupling rest on a further run, with no atom moved. All the others leave it out. In our tests on four compounds of Pb, formation energies lay 0.12 eV per atom below measured enthalpies on average without the coupling, and 0.03 below with it.", "The hull is built from a list of measured and predicted phases of these elements, in the same method. Most of those were relaxed by a learned potential and then loosely by DFT, which in a few left the potential's cell as it was.", "Without spin–orbit coupling, which lowers free atoms of Tl, Pb, Bi and Po, the cohesive energy is too high.", "A label such as Pb1 counts that element's sites, in the structure's order.", "The formation energy is relative to bcc K, fcc Pb and Cl₂ molecules.", "Our list of phases has no other structure of this formula, so none was compared.", "Without spin–orbit coupling, the gap in r²SCAN+rVV10 of a halide of Tl or Pb is typically about 10% too narrow.", "With spin–orbit coupling a gap in r²SCAN+rVV10 is usually too narrow, so it needn't be nearer the real one than the gap without."], "structure": {"cell": {"a": 15.239, "b": 8.548, "c": 7.221, "beta": 109.54}, "sites": [["K", "4i", 0.2686, 0, 0.8422], ["Pb", "2a", 0, 0, 0], ["Pb", "4h", 0, 0.2614, 0.5], ["Cl", "4i", 0.1125, 0, 0.4153], ["Cl", "4i", 0.3848, 0, 0.5604], ["Cl", "8j", 0.1164, 0.2295, 0.905]], "relaxed_in": "r²SCAN+rVV10", "before_relaxation": {"source": "a calculated one from the Open Quantum Materials Database", "space_group": "C2/m", "cell": {"a": 15.348, "b": 8.675, "c": 7.331, "beta": 109.74}, "sites": [["K", "4i", 0.2716, 0, 0.8452], ["Pb", "2a", 0, 0, 0], ["Pb", "4h", 0, 0.2605, 0.5], ["Cl", "4i", 0.1107, 0, 0.4154], ["Cl", "4i", 0.3873, 0, 0.5639], ["Cl", "8j", 0.1163, 0.2273, 0.9019]]}}, "values": {"formation_energy_eV_per_atom": -1.664, "energy_above_hull_meV_per_atom": 71, "cohesive_energy_eV_per_atom": 3.33, "band_gap_eV": 3.77, "gap_is_direct": false, "least_direct_gap_eV": 3.87, "density_g_per_cm3": 3.68, "volume_Å3_per_atom": 34.09, "magnetic_order": "none", "formation_energy_with_spin_orbit_eV_per_atom": -1.592, "band_gap_with_spin_orbit_eV": 3.32, "least_direct_gap_with_spin_orbit_eV": 3.42, "dimensions_of_bonding": 3, "is_polar": false, "nearest_neighbours_Å": {"Pb–Cl": 2.82, "K–Cl": 3.1}, "neighbours": {"K": "6 Cl at 3.10 to 3.20 Å [KCl₆ trigonal prism]", "Pb1": "6 Cl (4 at 2.88 and 2 at 2.91 Å) [PbCl₆ octahedron, angles 86 to 94°]", "Pb2": "6 Cl (2 at 2.82, 2 at 2.88 and 2 at 3.00 Å) [PbCl₆ octahedron, angles 84 to 97°]", "Cl1": "3 Pb (1 at 2.91 and 2 at 3.00 Å) and 1 K at 3.20 Å", "Cl2": "2 Pb at 2.82 Å (93° apart) and 1 K at 3.11 Å", "Cl3": "2 Pb at 2.88 Å and 2 K at 3.10 and 3.18 Å"}, "lowest_mixture_of_other_formulas": [{"formula": "KPb2Cl5", "space_group": "P2_1/c", "share_of_atoms": 0.862, "formation_energy_eV_per_atom": -1.688, "structure_is_from": "the Materials Project"}, {"formula": "K3PbCl5", "space_group": "Pnma", "share_of_atoms": 0.139, "formation_energy_eV_per_atom": -2.026, "structure_is_by_analogy": true}], "energy_above_that_mixture_meV_per_atom": 71}, "notes_on_the_results": {"notes": ["Through its 6 Cl, each Pb shares edges with 4 Pb. That count leaves out K.", "The relaxed crystal is itself among the listed phases, one from OQMD.", "No moments survive from a start with parallel spins.", "The band gap is indirect, from a point near k = (0, 0.3, 0) to the zone-boundary point k = (1, 0, 0). The least direct gap lies at the zone-boundary point k = (1, 0, 0). Here k is in the reciprocal axes of the conventional cell."], "on_the_method": {"known_error": "On compounds with a large volume per atom in our tests, it missed measured formation enthalpies by 0.06 eV per atom and volumes by 1.7% on average. Its competing phases and elements may have used any of our builds. Put on one zero, their energies agreed within 0.13 meV per atom in nine of ten, but about one magnetic run in fifty ended in another state."}}, "run_times": {"relaxation_and_ground_state": ["The learned potential PET-MAD, first guess at the structure, which DFT may not use (13 atoms): 14 s on 4 vCPUs (AMD EPYC).", "r²SCAN+rVV10 single point, 2 runs (13 atoms, 24 k-points): 15 s and 30 s (spin-polarised) on 4 vCPUs (Intel Xeon).", "r²SCAN+rVV10 single point (13 atoms, 100 k-points): 8 s on 16 vCPUs (Intel Xeon).", "r²SCAN+rVV10 relaxation (13 atoms, 24 k-points, 7 steps): 18 s on 16 vCPUs (Intel Xeon).", "r²SCAN+rVV10 single point with band energies, 3 runs (13 atoms, 24 k-points): from 9 s (bands at 34 k-points) to 14 s (bands at 78 k-points) on 16 vCPUs (Intel Xeon), summing to 36 s.", "r²SCAN+rVV10+SOC single point with band energies, 2 runs (13 atoms, 24 k-points): 19 s (bands at 12 k-points) and 27 s (with a search for the band edges over many further k-points) on 16 vCPUs (Intel Xeon).", "Together these used 33 vCPU-minutes."]}}